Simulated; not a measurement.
{"formula": "Ti2Pd2Cu2InAl", "space_group": "P-4m2", "property": "electric field gradients and quadrupole couplings", "method": {"name": "r²SCAN", "program": "our DFT code", "known_error": "In our tests on 74 crystals, 83 quadrupole couplings of various elements lay typically 10% from the measured ones, and within 25% four times in five, though small ones can be far off."}, "notes": ["The gradients are for atoms at rest. Vzz is the tensor's principal value of largest size. A coupling is the size of eQVzz/h, for the isotope's tabulated quadrupole moment Q (Stone, IAEA, INDC(NDS)-0833, 2021). A site's number counts its element's sites in the structure's order.", "Spin–orbit coupling is left out, which can move the gradients at and beside In. In our tests it moved some heavy elements' by next to nothing, and Bi's in Bi₂Se₃ by over half.", "The gradient at Pd is what is left of large parts that cancel. In our repeats of gradients over 0.3 × 10²¹ V/m² that passed our other checks, our DFT code's and VASP's sizes differed by over a quarter at 3 of 36 sites of Pd and 12 of 55 of Pt."], "caution": "Some of these results are doubtful; see the notes after them.", "structure": {"cell": {"a": 4.351, "c": 6.323}, "sites": [["Ti", "1a", 0, 0, 0], ["Ti", "1c", 0.5, 0.5, 0.5], ["Pd", "2g", 0, 0.5, 0.2703], ["Cu", "2g", 0, 0.5, 0.7329], ["In", "1b", 0.5, 0.5, 0], ["Al", "1d", 0, 0, 0.5]], "relaxed_in": "r²SCAN", "starting_structure": "a calculated one from the Open Quantum Materials Database"}, "values": {"sites": {"Ti1": {"Vzz_1e21_V_per_m2": -0.77, "asymmetry": 0.0, "isotope": "49Ti", "quadrupole_coupling_size_MHz": 4.58, "highest_NQR_line_MHz": 0.981}, "Ti2": {"Vzz_1e21_V_per_m2": 1.68, "asymmetry": 0.0, "isotope": "49Ti", "quadrupole_coupling_size_MHz": 10.0, "highest_NQR_line_MHz": 2.15}, "Pd": {"Vzz_1e21_V_per_m2": 2.74, "asymmetry": 0.51, "isotope": "105Pd", "quadrupole_coupling_size_MHz": 43.7, "highest_NQR_line_MHz": 12.5}, "Cu": {"Vzz_1e21_V_per_m2": 0.83, "asymmetry": 0.8, "Vzz_axis": "at right angles to c", "isotope": "63Cu", "quadrupole_coupling_size_MHz": 4.41, "highest_NQR_line_MHz": 2.43}, "In": {"Vzz_1e21_V_per_m2": 1.05, "asymmetry": 0.0, "isotope": "115In", "quadrupole_coupling_size_MHz": 19.6, "highest_NQR_line_MHz": 3.27}, "Al": {"Vzz_1e21_V_per_m2": 0.41, "asymmetry": 0.0, "isotope": "27Al", "quadrupole_coupling_size_MHz": 1.44, "highest_NQR_line_MHz": 0.433}}}, "ground_state": {"method": "r²SCAN", "program": "our DFT code", "energy_above_hull_meV_per_atom": 2, "magnetic_order": "none"}, "notes_on_the_results": {"notes": ["By Löwdin's projections, Cu's d orbitals hold 9.72 electrons, and dxy + dx²−y² − (dxz + dyz)/2 − dz² is 0.00, with z along the axis of Vzz. These counts move charge from anions to cations, so they compare only between sites with like neighbours, and to about 0.03 electron. A positive imbalance makes Vzz more positive, but uneven p orbitals, which aren't counted, often outweigh it.", "At Ti1, Ti2, Pd, In and Al, a coarser mesh of k-points may change the gradient by up to a quarter, or by 0.04 × 10²¹ V/m² where it is small.", "Where the asymmetry is near 1, Vzz's sign and axis say little."]}, "run_times": {"this_property": ["Our DFT code, r²SCAN single point with electric field gradients (8 atoms, 3,388 k-points): 27 s on 16 vCPUs (AMD EPYC).", "Our DFT code, r²SCAN single point with electric field gradients (8 atoms, 1,536 k-points): 45 s on 4 vCPUs (AMD EPYC).", "Our DFT code, r²SCAN single point (8 atoms, 720 k-points): 38 s on 4 vCPUs (Intel Xeon).", "Together these used 13 vCPU-minutes."]}}